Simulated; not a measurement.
{"formula": "ZrIr", "space_group": "Pm-3m", "property": "relaxed structure and ground state", "method": {"name": "PBE", "program": "dft", "in_general": "The crystal is relaxed with density functional theory in a plane-wave PAW code, using PBE, a GGA functional, with spin. DFT starts from a learned potential's guess (PET-MAD or PET-OMat) where that lies near the starting structure, and from the starting structure too where the guess goes far. A few collinear magnetic orders are tried wherever a moment survives, and the relaxation keeps the starting symmetry unless such an order lowers it. All this is at 0 K, for perfectly ordered crystals, without zero-point energy, spin–orbit coupling, a Hubbard U or long-range dispersion forces."}, "values": {"volume_Å3_per_atom": 18.06, "density_g_per_cm3": 13.03, "formation_energy_eV_per_atom": -0.785, "band_gap_eV": 0.0, "magnetic_order": "none"}, "structure": {"cell": {"a": 3.306}, "sites": [["Zr", "1a", 0, 0, 0], ["Ir", "1b", 0.5, 0.5, 0.5]], "relaxed_in": "PBE", "starting_structure": "a calculated one from the Materials Project", "before_relaxation": {"space_group": "Pm-3m", "cell": {"a": 3.317}, "sites": [["Zr", "1a", 0, 0, 0], ["Ir", "1b", 0.5, 0.5, 0.5]]}}, "notes_on_the_results": {"notes": ["Relaxed ZrIr: space group Pm-3m, 2 atoms in the primitive cell, 18.06 Å³ per atom, 13.03 g/cm³", "Neighbours: Zr has 8 Ir at 2.86 Å and 6 Zr at 3.31 Å. Ir has 8 Zr at 2.86 Å and 6 Ir at 3.31 Å.", "Formation energy: −0.785 eV per atom, from hcp Zr (space group P6_3/mmc) and fcc Ir (space group Fm-3m).", "Magnetism: no moments. No lower state came from starting with parallel or opposed spins.", "Band gap (PBE): none, so it is a metal. The density of states at the Fermi level, averaged over about 0.1 eV, is 0.93 per eV per atom."]}, "run_times": {"this_calculation": ["The learned potential PET-MAD, first guess at the structure, which DFT may not use (2 atoms): 11 s on 4 vCPUs (Intel Xeon).", "PBE single point, 13 runs: from 5 s (2 atoms, 256 k-points, spin-polarised) to 14 s (4 atoms, 1,024 k-points, spin-polarised, light settings) on 4 vCPUs (AMD EPYC), summing to 1.8 min.", "PBE relaxation, 2 runs (2 atoms): 12 s (2,916 k-points, 4 steps) and 15 s (5,488 k-points, 5 steps) on 4 vCPUs (AMD EPYC).", "PBE single point with band energies (2 atoms, 1,372 k-points, bands at 204 k-points): 5 s on 4 vCPUs (AMD EPYC).", "Together these used 10 vCPU-minutes."]}}